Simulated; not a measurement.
{"formula": "Ag2NiScF7", "space_group": "Imm2", "property": "electric field gradients and quadrupole couplings", "method": {"name": "r²SCAN+U (U = 2.4 eV on Ni)", "program": "our DFT code", "known_error": "In our tests on 74 crystals, none a known magnet or with a U, 83 quadrupole couplings lay typically 10% from the measured ones, but small ones can be far off, and in four salts with nearly degenerate d orbitals Fe's Mössbauer splittings were mostly 1.6 to 3 times too large."}, "notes": ["The gradients are for atoms at rest. Vzz is the tensor's principal value of largest size. A coupling is the size of eQVzz/h, for the isotope's tabulated quadrupole moment Q (Stone, IAEA, INDC(NDS)-0833, 2021). A site's number counts its element's sites in the structure's order.", "The gradient at Ni is less sure than the known error says. In our repeats of gradients over 0.3 × 10²¹ V/m² that passed our other checks, our DFT code's and VASP's sizes differed by over a quarter at 17 of 48 sites of Ni and 12 of 44 of Ir, against 4% of all others.", "The gradients are those of the magnetic state, whose order, uneven filling of the orbitals or slight distortion can give a site a gradient or an asymmetry that the structure's symmetry forbids. Where it makes a site's atoms differ, the largest is given. An NQR line leaves out the hyperfine field of that order, which would split it.", "The remaining notes are on the crystal's structure and ground state.", "In our tests on five chlorides and bromides, the gap in r²SCAN with a U was up to 1.5 eV too narrow. We have tested no fluoride, whose gap may be several eV too narrow.", "r²SCAN+U can choose the wrong magnetic order, or give one to a crystal that really has none."], "structure": {"cell": {"a": 7.432, "b": 10.525, "c": 7.778}, "sites": [["Ag", "4c", 0.2421, 0, 0], ["Ag", "4d", 0, 0.2659, 0.2104], ["Ni", "4c", 0.2481, 0, 0.4618], ["Sc", "4d", 0, 0.2481, 0.7148], ["F", "2a", 0, 0, 0.3709], ["F", "2b", 0, 0.5, 0.0482], ["F", "4d", 0, 0.1545, 0.944], ["F", "4d", 0, 0.3487, 0.4907], ["F", "8e", 0.1978, 0.1325, 0.6392], ["F", "8e", 0.1999, 0.3666, 0.7847]], "relaxed_in": "r²SCAN+U (U = 2.4 eV on Ni)", "starting_structure": "a calculated one from the Materials Cloud three-dimensional crystals database, as copied in the data set Massive Atomic Diversity"}, "values": {"sites": {"Ag1": {"Vzz_1e21_V_per_m2": 5.55, "asymmetry": 0.3}, "Ag2": {"Vzz_1e21_V_per_m2": -4.36, "asymmetry": 0.77}, "Ni": {"Vzz_1e21_V_per_m2": -2.44, "asymmetry": 0.05, "isotope": "61Ni", "quadrupole_coupling_size_MHz": 9.55, "highest_NQR_line_MHz": 4.77}, "Sc": {"Vzz_1e21_V_per_m2": 2.17, "asymmetry": 0.47, "Vzz_axis": "at 65° to its shortest bond (to F)", "isotope": "45Sc", "quadrupole_coupling_size_MHz": 11.5, "highest_NQR_line_MHz": 2.42}, "F1": {"Vzz_1e21_V_per_m2": 8.33, "asymmetry": 0.34}, "F2": {"Vzz_1e21_V_per_m2": 7.89, "asymmetry": 0.05}, "F3": {"Vzz_1e21_V_per_m2": 1.75, "asymmetry": 0.6}, "F4": {"Vzz_1e21_V_per_m2": 1.66, "asymmetry": 0.52}, "F5": {"Vzz_1e21_V_per_m2": 5.04, "asymmetry": 0.62}, "F6": {"Vzz_1e21_V_per_m2": 4.72, "asymmetry": 0.42}}}, "ground_state": {"method": "r²SCAN+U", "program": "our DFT code", "energy_above_hull_meV_per_atom": 14, "magnetic_order": "antiferromagnetic"}, "run_times": {"this_property": ["Our DFT code, r²SCAN+U single point with electric field gradients (22 atoms, 5×5×5 k-mesh, spin-polarised): 55 s on 16 vCPUs (AMD EPYC)."]}}